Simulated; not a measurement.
{"formula": "KBr", "space_group": "Fm-3m", "property": "the optical frequencies, with the atoms that move in each", "method": {"name": "lattice dynamics at Γ, starting from the crystal as relaxed in r²SCAN0", "program": "our DFT code", "run_in": "r²SCAN0", "as_run": ["Our DFT code calculated the vibrations at Γ by perturbation theory in r²SCAN0, for the relaxed crystal."], "in_general": "The harmonic frequencies at the zone centre of the primitive cell are calculated in the ground state's own method and magnetic order, for a metal or an insulator. They leave out the longitudinal shift, anharmonicity and the rest of the zone, so they can't show that a crystal is stable. Against 15 or more crystals' measurements, r²SCAN's and HSE06's highest frequency was typically 2 or 3% off, more if soft. Our DFT code gives the force constants, or VASP the forces on displaced atoms, from which our own scripts take them. The scripts impose the crystal's symmetry and the acoustic sum rule, and find the modes."}, "notes": ["Our DFT code calculated the vibrations at Γ by perturbation theory in r²SCAN0, for the relaxed crystal."], "structure": {"cell": {"a": 6.598}, "sites": [["K", "4a", 0, 0, 0], ["Br", "4b", 0.5, 0.5, 0.5]], "relaxed_in": "r²SCAN0", "starting_structure": "a measured one from the Crystallography Open Database"}, "values": {"lowest_optical_vibration_at_Γ_in_cm⁻¹": 116, "highest_vibration_at_Γ_without_the_longitudinal_shift_in_cm⁻¹": 116}, "notes_on_the_results": {"notes": ["Optical vibrations at Γ in cm⁻¹: 116 (×3). Its kinetic energy is 67% K and 33% Br. In a polar crystal these are the transverse frequencies.", "Each element's frequency in cm⁻¹, if one of its atoms moved in every primitive cell, all in step, with the other atoms held, as a root mean square over sites and directions: K 95 and Br 67. The root mean square of all the frequencies at Γ, with the three acoustic ones as zero, is 82 cm⁻¹."]}, "run_times": {"this_calculation": ["Our DFT code, r²SCAN0 DFPT Γ-point phonons with their ground state (2 atoms, 5×5×5 k-mesh): 16 s on 16 vCPUs (Intel Xeon)."]}}